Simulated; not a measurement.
{"formula": "Ti5VN6", "space_group": "C2/m", "property": "band gap", "method": {"name": "HSE06, without phonons or spin–orbit coupling", "program": "dft", "known_error": "In our tests HSE06 left no gap in two magnets that are measured to have one of about 1 eV or more."}, "notes": ["The calculation keeps the crystal's symmetry, so it could miss a gap that needs orbitals or charges to order, or atoms to pair.", "The remaining notes are on the crystal's structure and ground state.", "r²SCAN can give a metal moments that are too large, or that the real one lacks, and can choose the wrong order."], "values": {"band_gap_eV": 0.0}, "structure": {"cell": {"a": 5.17, "b": 8.96, "c": 5.168, "beta": 109.41}, "sites": [["Ti", "2a", 0, 0, 0], ["Ti", "4g", 0, 0.337, 0], ["Ti", "4h", 0, 0.1652, 0.5], ["V", "2d", 0, 0.5, 0.5], ["N", "4i", 0.249, 0, 0.7494], ["N", "8j", 0.2491, 0.1676, 0.2488]], "relaxed_in": "r²SCAN", "starting_structure": "a calculated one from the Alexandria database"}, "ground_state": {"method": "r²SCAN", "program": "dft", "energy_above_hull_meV_per_atom": 12, "band_gap_eV": 0.0, "magnetic_order": "antiferromagnetic"}, "run_times": {"this_property": ["HSE06 single point with band energies, 2 runs (24 atoms, 72 k-points, bands at 13 k-points, spin-polarised): 90 s to 2.3 min each on 16 vCPUs (AMD EPYC).", "PBEsol+U single point, 3 runs (24 atoms, 12 k-points, spin-polarised): 9 to 33 s each on 4 vCPUs (AMD EPYC), summing to 52 s.", "PBEsol+U search for the lowest filling of the orbitals (24 atoms, 12 k-points, spin-polarised, light settings): 1.8 min on 4 vCPUs (AMD EPYC).", "PBEsol+U single point (24 atoms, 12 k-points, spin-polarised): 19 s on 4 vCPUs (AMD EPYC).", "Together these used 72 vCPU-minutes."]}}